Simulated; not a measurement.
{"formula": "MgCr2O4", "space_group": "Fd-3m", "property": "relaxed structure and ground state", "method": {"name": "r²SCAN+D3", "program": "dft", "in_general": "The crystal is relaxed with density functional theory in a plane-wave PAW code, using r²SCAN+D3, with spin. That is r²SCAN, a meta-GGA functional, with the D3(BJ) correction for dispersion forces. DFT starts from a learned potential's guess (PET-MAD or PET-OMat) where that lies near the starting structure, and from the starting structure too where the guess goes far. A few collinear magnetic orders are tried wherever a moment survives, and the relaxation keeps the starting symmetry unless such an order lowers it. All this is at 0 K, for perfectly ordered crystals, without zero-point energy, spin–orbit coupling or a Hubbard U. D3 adds an attraction between pairs of atoms, whose strength goes by their elements and their numbers of neighbours. It is used with Becke–Johnson damping and without its three-body term. D4 has one, but its pair terms differ too, since they depend on charges and have other fitted numbers. In the binding between layers, chains or molecules, that difference outweighed the triples in about half of 38 crystals that we compared. For some elements the pairs' strength can change abruptly with the number of neighbours, which put steps of up to 75 meV per atom in the energies of their measured crystals as we scaled the cells. Such steps turned up with Cr, Mn, Fe, Co, Ni, Ge, Mo, Tc, Ru, Pd, In, Sn, W, Re, Tl and Pb, though seldom with some of them."}, "notes": ["The dispersion term of r²SCAN+D3 can change abruptly with an atom's number of neighbours. As we scaled measured crystals' cells, this put steps of up to 53 meV per atom in the energies of some with Cr. We didn't check this crystal or its elements' references for such a step. One could make its cell and energy wrong."], "structure": {"origin_choice": 2, "cell": {"a": 8.308}, "sites": [["Mg", "8a", 0.125, 0.125, 0.125], ["Cr", "16d", 0.5, 0.5, 0.5], ["O", "32e", 0.2609, 0.2609, 0.2609]], "relaxed_in": "r²SCAN+D3", "starting_structure": "a measured one from the Crystallography Open Database", "before_relaxation": {"space_group": "Fd-3m", "origin_choice": 2, "cell": {"a": 8.327}, "sites": [["Mg", "8a", 0.125, 0.125, 0.125], ["Cr", "16d", 0.5, 0.5, 0.5], ["O", "32e", 0.2589, 0.2589, 0.2589]]}}, "values": {"volume_Å3_per_atom": 10.24, "density_g_per_cm3": 4.45, "formation_energy_eV_per_atom": -2.659, "band_gap_eV": 2.8, "least_direct_gap_eV": 2.8, "magnetic_order": "antiferromagnetic", "net_spin_moment_μB_per_formula_unit": 0.0, "largest_atomic_spin_moment_μB": 2.41}, "measured": ["Measured at an unlisted temperature: a = 8.329 Å (Tarantino et al., IUCrJ, 2016; COD 1543900). The relaxed volume is 0.8% smaller. In the measured cell, the relaxed fractional coordinates put every atom within 0.01 Å of its measured place.", "The calculation began from the structure of COD 1533115 (Ehrenberg et al., Powder Diffraction 17, 230, 2002)."], "notes_on_the_results": {"notes": ["Relaxed MgCr₂O₄: space group Fd-3m, 14 atoms in the primitive cell, 10.24 Å³ per atom, 4.45 g/cm³", "Neighbours: Mg has 4 O at 1.96 Å [MgO₄ tetrahedron]. Cr has 6 O at 1.99 Å [CrO₆ octahedron, angles 85 to 95°]. O has 1 Mg at 1.96 Å and 3 Cr at 1.99 Å. The shortest Cr–Cr distance is 2.94 Å, Mg–Cr 3.44 Å and Mg–Mg 3.60 Å.", "Formation energy: −2.659 eV per atom, from hcp Mg (space group P6_3/mmc), antiferromagnetic bcc Cr (space group Im-3m) and O₂ molecules.", "Magnetism: antiferromagnetic, with no net moment. Spins are opposed in 2/3 of the Cr–Cr pairs at 2.94 Å. The spins form (210) layers 0.9 Å apart, two up and two down. The moments within atomic spheres, whose radii are about 0.4 of each atom's shortest bond and so grow with it, are Cr ±2.40 μB.", "This is the lowest state found from six collinear starts. On the structure relaxed from parallel spins, rougher runs with fewer k-points give the states these energies in meV per Cr, by the share of Cr–Cr pairs that are opposed: this order (2/3 at 2.94 Å and 1/3 at 5.10 Å), −37; 2/3 at 2.94 Å and 2/3 at 5.10 Å, −34; half at 2.94 Å and half at 5.10 Å, −26; 1/3 at 2.94 Å and 2/3 at 5.10 Å, −18.9; parallel, 0. With each relaxed and with the full k-points, this state lies 41 meV per Cr below parallel spins. The list leaves out the state without moments, which lies at +2260.", "This order strains the crystal by up to 0.4% and shifts atoms by up to 0.01 Å, which is averaged out in the structure above.", "Band gap (r²SCAN+D3): 2.80 eV, direct. That is in the zone of the magnetic cell, which is twice as large as the crystal's primitive cell and folds its bands."]}, "run_times": {"this_calculation": ["The learned potential PET-OMat, first guess at the structure, which DFT may not use (14 atoms): 10 s on 4 vCPUs (Intel Xeon).", "r²SCAN+D3 single point, 8 runs: from 3 s (14 atoms, 4×4×4 k-mesh, light settings) to 7 s (28 atoms, 32 k-points, spin-polarised, light settings) on 4 vCPUs (AMD EPYC), summing to 40 s.", "r²SCAN+D3 single point (28 atoms, 150 k-points, spin-polarised): 16 s on 16 vCPUs (AMD EPYC).", "r²SCAN+D3 relaxation (14 atoms, 4×4×4 k-mesh, spin-polarised, 6 steps): 8 s on 4 vCPUs (AMD EPYC).", "r²SCAN+D3 relaxation (28 atoms, 36 k-points, spin-polarised, 5 steps): 8 s on 16 vCPUs (AMD EPYC).", "r²SCAN+D3 single point with band energies, 3 runs (28 atoms, 150 k-points, spin-polarised): from 15 s (bands at 23 k-points) to 63 s (bands at 65 k-points) on 16 vCPUs, summing to 1.8 min.", "s-dftd3, D3 dispersion energies at several volumes (14 atoms): 1 s on 4 vCPUs (Intel Xeon).", "Together these used 38 vCPU-minutes."]}}